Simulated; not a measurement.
{"formula": "Pb3P6O6N8", "space_group": "P-3", "property": "refractive index and optical absorption", "method": {"name": "r²SCAN by independent particles, moved to HSE06's gap, without excitons, local fields, phonons or spin–orbit coupling", "program": "dft", "known_error": "In our tests on 54 crystals with direct gaps over 1.2 eV, it missed the refractive index measured below the gap by 3% on average, while Abbe numbers were about a quarter too high, and absorption near the edge was often only half the measured."}, "notes": ["If p, d or f levels of Pb form a band edge, spin–orbit coupling mixes them, which can brighten a weak or forbidden transition, though not one that parity forbids, and can shrink the spread between polarisations.", "The onsets share the error of HSE06's gap. In our tests on 56 compounds of Tl, Pb or Bi, HSE06 without spin–orbit coupling missed the measured gap by 0.5 eV on average, and was usually too wide.", "The remaining notes are on the crystal's structure and ground state.", "The gap in r²SCAN is typically 20 to 30% too narrow, by our tests.", "With spin–orbit coupling a gap in r²SCAN is usually too narrow, so it needn't be nearer the real one than the gap without."], "caution": "Some of these results are doubtful; see the notes after them.", "structure": {"cell": {"a": 7.348, "c": 6.094}, "sites": [["Pb", "1a", 0, 0, 0], ["Pb", "2d", "1/3", "2/3", 0.1154], ["P", "6g", 0.1779, 0.399, 0.6091], ["O", "6g", 0.0777, 0.365, 0.8368], ["N", "2d", "1/3", "2/3", 0.58], ["N", "6g", 0.0271, 0.3313, 0.398]], "relaxed_in": "r²SCAN", "starting_structure": "a guess, made by putting other elements into another crystal's structure, and relaxing or resizing it with learned potentials"}, "values": {"refractive_index_at_long_wavelengths": 2.09, "electronic_permittivity": 4.35, "refractive_index_at_589_nm": 2.13, "refractive_index_at_589_nm_by_polarisation": {"across c": 2.12, "along c": 2.15}, "birefringence_at_long_wavelengths": 0.028, "birefringence_at_589_nm": 0.03, "abbe_number": 33, "onset_of_direct_absorption_at_1_per_μm_eV": 4.94, "onset_above_band_gap_eV": 0.92, "onset_of_direct_absorption_at_10_per_μm_eV": 5.32, "direct_absorption_at_589_nm_per_μm": 0, "efficiency_of_an_ideal_solar_cell_0.5_μm_thick_by_direct_absorption_percent": 0.0}, "ground_state": {"method": "r²SCAN", "program": "dft", "energy_above_hull_meV_per_atom": 0, "magnetic_order": "none"}, "notes_on_the_results": {"notes": ["Every transition is moved up by 0.80 eV, which makes the least direct gap 4.06 eV, as in HSE06. The band gap in HSE06 is 4.03 eV, and without phonons nothing is absorbed between the two.", "The transition across r²SCAN's least direct gap, at A, is weak: its Kane energy 2|p|²/m is 0.13 eV, as a mean over polarisations (0.00 across c and 0.38 along c). The first transition at that point whose mean Kane energy is 1 eV or more lies 1.17 eV higher.", "Direct absorption that is under 1 per μm, but can still matter in a thick piece, begins at the least direct gap of 4.06 eV.", "Some polarisation reaches 1 per μm at 4.47 eV, and at 5.04 eV all of them do, a spread of 0.57 eV. By axis, it is first reached at 5.04 eV across c and 4.47 eV along c.", "Up to 11 eV, the mean ε₂, smoothed by 0.1 eV, has a peak of 5.8 at 8.3 eV.", "Spin–orbit coupling, which is left out, narrows the least direct gap by 0.42 eV, and may move the onsets by as much."]}, "run_times": {"this_property": ["HSE06 single point with band energies (23 atoms, 3×3×3 k-mesh, bands at 3 k-points): 22 s on 16 vCPUs (AMD EPYC).", "r²SCAN single point with independent-particle optics (23 atoms, 80 k-points, 138 bands, k·p interpolation between the k-points): 1.7 min on 4 vCPUs (Intel Xeon).", "r²SCAN single point with independent-particle optics (23 atoms, 80 k-points, 1 k-point for the optics, 35 empty bands): 44 s on 4 vCPUs (Intel Xeon).", "Together these used 16 vCPU-minutes."]}}